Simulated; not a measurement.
{"formula": "Sc4GeSbSe2", "space_group": "P2/m", "property": "plasma frequency and Fermi velocity", "method": {"name": "r²SCAN", "program": "The DFT code and BoltzTraP2 26.3.1", "known_error": "In our tests on 28 metals, its plasma frequencies missed the measured ones by 13% in the median and were mostly too high, most of all in the magnets Fe and FeSn, at 1.7 and 2.6 times the measured."}, "notes": ["BoltzTraP2 interpolated the bands from 871 irreducible k-points. The sums over the Fermi surface are at 300 K, without spin–orbit coupling. The plasma frequency is Drude's, unscreened. All electrons are taken to have one mean free path λ, which isn't calculated. Correlations that make electrons heavier are left out."], "structure": {"cell": {"a": 6.872, "b": 3.945, "c": 6.863, "beta": 109.34}, "sites": [["Sc", "2m", 0.2353, 0, 0.7505], ["Sc", "2n", 0.2347, 0.5, 0.2417], ["Ge", "1a", 0, 0, 0], ["Sb", "1e", 0.5, 0.5, 0], ["Se", "1f", 0, 0.5, 0.5], ["Se", "1g", 0.5, 0, 0.5]], "relaxed_in": "r²SCAN", "starting_structure": "a calculated one from the Alexandria database"}, "values": {"plasma_frequency_eV": 3.59, "rms_fermi_velocity_1e5_m_per_s": 6.32, "resistivity_times_mean_free_path_1e-16_ohm_m2": 24.3, "lowest_plasma_frequency_eV": 3.47, "highest_plasma_frequency_eV": 3.72, "resistivity_times_mean_free_path_along_best_axis_1e-16_ohm_m2": 23.0, "resistivity_times_mean_free_path_along_worst_axis_1e-16_ohm_m2": 25.4}, "ground_state": {"method": "r²SCAN", "program": "dft", "energy_above_hull_meV_per_atom": 36, "magnetic_order": "none"}, "notes_on_the_results": {"notes": ["The plasma frequency is 3.72 eV along b, 3.57 at 7° from c and 3.47 at 7° from the normal to the bc plane, with a root mean square of 3.59. On their own k-mesh, these sums have 0.27 states per eV and atom at the Fermi level.", "The resistivity times λ is 23.0 × 10⁻¹⁶ Ω m² along b, 24.7 at 5° from the normal to the ab plane and 25.4 at 5° from a, with a harmonic mean of 24.3."]}, "run_times": {"this_property": ["r²SCAN single point with band energies, 5 runs (8 atoms, 250 k-points): from 10 s (bands at 126 k-points) to 19 s (bands at 871 k-points) on 16 vCPUs (AMD EPYC), summing to 69 s.", "BoltzTraP2, band interpolation and Boltzmann transport, 3 runs (8 atoms, 5 bands): from 3 s (330 irreducible k-points) to 5 s (871 irreducible k-points) on 4 vCPUs (AMD EPYC), summing to 12 s.", "Together these used 19 vCPU-minutes."]}}